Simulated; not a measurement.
{"formula": "Li4UO5", "space_group": "I4/m", "property": "refractive index and optical absorption", "method": {"name": "r²SCAN by independent particles, moved to HSE06's gap, without excitons, local fields, phonons or spin–orbit coupling", "program": "dft", "known_error": "In our tests on 54 crystals with direct gaps over 1.2 eV, it missed the refractive index measured below the gap by 3% on average, while Abbe numbers were about a quarter too high, and absorption near the edge was often only half the measured."}, "notes": ["The onsets share the error of HSE06's gap. In our three tests on gaps that end in an empty f level, HSE06 without spin–orbit coupling lay 0 to 1.1 eV above the measured optical gap.", "Coordinates of k are in the reciprocal axes of the conventional cell.", "The remaining notes are on the crystal's structure and ground state.", "Where empty 5f levels set the gap, that in r²SCAN can be far narrower than a hybrid functional's, and we haven't tested it against measurement.", "With spin–orbit coupling a gap in r²SCAN is usually too narrow, so it needn't be nearer the real one than the gap without."], "caution": "Some of these results are doubtful; see the notes after them.", "structure": {"cell": {"a": 6.689, "c": 4.44}, "sites": [["Li", "8h", 0.1854, 0.4191, 0], ["U", "2a", 0, 0, 0], ["O", "2b", 0, 0, 0.5], ["O", "8h", 0.0868, 0.7112, 0]], "relaxed_in": "r²SCAN", "starting_structure": "a calculated one from the Materials Project"}, "values": {"refractive_index_at_long_wavelengths": 1.96, "electronic_permittivity": 3.83, "refractive_index_at_589_nm": 2.0, "refractive_index_at_589_nm_by_polarisation": {"across c": 2.03, "along c": 1.94}, "birefringence_at_long_wavelengths": 0.094, "birefringence_at_589_nm": 0.096, "abbe_number": 31, "onset_of_direct_absorption_at_1_per_μm_eV": 4.29, "onset_above_band_gap_eV": 0.25, "onset_of_direct_absorption_at_10_per_μm_eV": 4.91, "direct_absorption_at_589_nm_per_μm": 0, "efficiency_of_an_ideal_solar_cell_0.5_μm_thick_by_direct_absorption_percent": 0.0}, "ground_state": {"method": "r²SCAN", "program": "dft", "energy_above_hull_meV_per_atom": 0, "magnetic_order": "none"}, "notes_on_the_results": {"notes": ["Every transition is moved up by 1.72 eV, which makes the least direct gap 4.10 eV, as in HSE06. The band gap in HSE06 is 4.04 eV, and without phonons nothing is absorbed between the two.", "The transition across r²SCAN's least direct gap, at the zone-boundary point k = (1, 0, 0), is forbidden or nearly so: its Kane energy 2|p|²/m is under 0.01 eV. No transition at that point up to 3.0 eV higher has a mean Kane energy of 1 eV.", "Some polarisation reaches 1 per μm at 4.23 eV, and at 4.53 eV all of them do, a spread of 0.30 eV. By axis, it is first reached at 4.23 eV across c and 4.53 eV along c.", "Up to 11 eV, the mean ε₂, smoothed, has peaks of 3.1 at 5.8 eV, 3.2 at 7.2 eV, 6.3 at 8.7 eV and 3.2 at 9.8 eV.", "With an empty 5f shell, the real absorption can begin far under HSE06's gap. UO₃'s begins about 1 eV under it (Wei et al., Chem. Sci. 16, 6744, 2025), and uranyl salts absorb from 2.5 eV (Skrodzki et al., Sci. Rep. 8, 11629, 2018), though our HSE06 gives UO₂F₂ a gap of 5.0 eV. If p, d or f levels of uranium form a band edge, spin–orbit coupling mixes them, which can brighten a weak or forbidden transition, though not one that parity forbids, and can shrink the spread between polarisations. r²SCAN misplaces the f levels of uranium, so the transitions from or to them are unreliable.", "Spin–orbit coupling, which is left out, narrows the least direct gap by 0.36 eV, and may move the onsets by as much.", "The remaining notes are on the crystal's structure and ground state.", "Learned potentials relaxed some other structures of this formula and put them higher, and DFT didn't calculate them, so one may still be lower."]}, "run_times": {"this_property": ["HSE06 single point with band energies (10 atoms, 5×5×5 k-mesh, bands at 6 k-points): 40 s on 16 vCPUs (AMD EPYC).", "r²SCAN single point with independent-particle optics, 2 runs (10 atoms, 180 k-points): 9 s (1 k-point for the optics, 26 empty bands) and 1.8 min (37 empty bands) on 4 vCPUs (AMD EPYC).", "Together these used 18 vCPU-minutes."]}}